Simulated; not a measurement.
{"formula": "AgBIF4", "space_group": "C2/m", "property": "spin–orbit splittings at the band edges", "method": {"name": "r²SCAN with spin–orbit coupling", "program": "dft", "known_error": "In our tests on 11 semiconductors with no atom heavier than tellurium, r²SCAN's split-off energies were typically 5% under the measured ones (in Carrier and Wei, arXiv:cond-mat/0403409), while its gaps are usually too narrow, and its spin splittings have had only one test against measurement (Sakano et al., arXiv:1205.3005)."}, "notes": ["The bands, and so the gap, were made self-consistent with spin–orbit coupling, with no atom moved.", "The crystal has an inversion, which with time reversal keeps every level twofold, so no band's spins are split.", "Coordinates of k are in the reciprocal axes of the conventional cell.", "The remaining notes are on the crystal's structure and ground state.", "With spin–orbit coupling a gap in r²SCAN+rVV10 is usually too narrow, so it needn't be nearer the real one than the gap without."], "caution": "The crystal's structure or ground state is in some doubt; see the notes after the results.", "values": {"r²SCAN_gap_without_the_coupling_eV": 0.38, "r²SCAN_gap_with_the_coupling_eV": 0.26, "valence_top_at": "Γ", "conduction_bottom_at": "zone-boundary point k = (0, 0, 0.5)", "valence_spin_splitting_meV": 0, "valence_spin_splitting_coefficient_α_eV_Å": 0, "conduction_spin_splitting_meV": 0, "conduction_spin_splitting_coefficient_α_eV_Å": 0}, "structure": {"cell": {"a": 10.348, "b": 7.334, "c": 6.049, "beta": 98.06}, "sites": [["Ag", "4i", 0.2203, 0, 0.1546], ["B", "4i", 0.3782, 0, 0.7553], ["I", "4i", 0.0353, 0, 0.7353], ["F", "4i", 0.3084, 0, 0.5388], ["F", "4i", 0.51, 0, 0.751], ["F", "8j", 0.1614, 0.3456, 0.1288]], "relaxed_in": "r²SCAN+rVV10", "starting_structure": "a calculated one from the Alexandria database"}, "ground_state": {"method": "r²SCAN+rVV10", "program": "dft", "energy_above_hull_meV_per_atom": 38, "magnetic_order": "none"}, "notes_on_the_results": {"notes": ["Without the coupling, neither edge is a threefold level that lies clear of the other bands, so no split-off energy is given.", "The remaining notes are on the crystal's structure and ground state.", "In r²SCAN+rVV10, a gap as narrow as this crystal's is often half the real one, or less."]}, "run_times": {"this_property": ["r²SCAN single point, 2 runs (14 atoms): 12 s (48 k-points) and 32 s (180 k-points) on 4 vCPUs (Intel Xeon).", "r²SCAN single point with band energies, 2 runs (14 atoms, 5×5×5 k-mesh): 4 s (bands at 27 k-points) and 12 s (bands at 173 k-points) on 16 vCPUs.", "r²SCAN+SOC single point with band energies (14 atoms, 72 k-points, with a search for the band edges over many further k-points): 12 s on 16 vCPUs (AMD EPYC).", "Together these used 10 vCPU-minutes."]}}